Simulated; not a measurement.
{"formula": "RbTlVI6", "space_group": "P312", "property": "electric field gradients and quadrupole couplings", "method": {"name": "r²SCAN+U+rVV10 (U = 1 eV on V)", "program": "dft", "known_error": "In our tests on 74 crystals, none a known magnet or with a U, 83 quadrupole couplings lay typically 10% from the measured ones, but small ones can be far off, and in four salts with nearly degenerate d orbitals Fe's Mössbauer splittings were mostly 1.6 to 3 times too large."}, "notes": ["The gradients are for atoms at rest. Vzz is the tensor's principal value of largest size. A coupling is the size of eQVzz/h, for the isotope's tabulated quadrupole moment Q (Stone, IAEA, INDC(NDS)-0833, 2021).", "Spin–orbit coupling is left out, which can move the gradients at and beside Tl and I. In our tests it moved some heavy elements' by next to nothing, and Bi's in Bi₂Se₃ by over half.", "We haven't compared a gradient at Tl with measurement, so the known error doesn't cover it.", "The gradients are those of the magnetic state, whose order, uneven filling of the orbitals or slight distortion can give a site a gradient or an asymmetry that the structure's symmetry forbids. Where it makes a site's atoms differ, the largest is given. An NQR line leaves out the hyperfine field of that order, which would split it.", "The remaining notes are on the crystal's structure and ground state.", "In our tests on five chlorides and bromides, the gap in r²SCAN with a U was up to 1.5 eV too narrow.", "r²SCAN+U+rVV10 can choose the wrong magnetic order, or give one to a crystal that really has none."], "caution": "Some of these results are doubtful; see the notes after them.", "structure": {"cell": {"a": 7.541, "c": 7.876}, "sites": [["Rb", "1a", 0, 0, 0], ["Tl", "1d", "1/3", "2/3", 0.5], ["V", "1f", "2/3", "1/3", 0.5], ["I", "6l", 0.3751, 0.0187, 0.7127]], "relaxed_in": "r²SCAN+U+rVV10 (U = 1 eV on V)", "starting_structure": "a calculated one from the Alexandria database"}, "values": {"sites": {"Rb": {"Vzz_1e21_V_per_m2": -1.99, "asymmetry": 0.02, "isotope": "87Rb", "quadrupole_coupling_size_MHz": 6.41, "highest_NQR_line_MHz": 3.2}, "Tl": {"Vzz_1e21_V_per_m2": 1.5, "asymmetry": 0.25}, "V": {"Vzz_1e21_V_per_m2": 0.3, "asymmetry": 0.48, "isotope": "51V", "quadrupole_coupling_size_MHz": 0.381, "highest_NQR_line_MHz": 0.08}, "I": {"Vzz_1e21_V_per_m2": -33.9, "asymmetry": 0.92, "Vzz_axis": "at 89° to its shortest bond (to V)", "isotope": "127I", "quadrupole_coupling_size_MHz": 565, "highest_NQR_line_MHz": 151}}}, "ground_state": {"method": "r²SCAN+U+rVV10", "program": "dft", "energy_above_hull_meV_per_atom": 74, "magnetic_order": "antiferromagnetic"}, "notes_on_the_results": {"notes": ["By Löwdin's projections, I's p orbital along the axis of Vzz holds 1.94 electrons, and the two across it 1.70 each on average. These counts move charge from anions to cations, so they compare only between sites with like neighbours, and to about 0.03 electron. In our tests such counts followed large changes of a gradient, but not always those of about 10%.", "Where the asymmetry is near 1, Vzz's sign and axis say little.", "The remaining notes are on the crystal's structure and ground state.", "A non-collinear magnetic order, of which none was calculated, is likely to be lower.", "The ground state's band edges weren't searched for again with spin–orbit coupling, so its gap with that may be too wide."]}, "run_times": {"this_property": ["r²SCAN+U+rVV10 single point with electric field gradients (18 atoms, 90 k-points, spin-polarised): 92 s on 16 vCPUs (Intel Xeon).", "r²SCAN+U+rVV10 single point (18 atoms, 90 k-points, spin-polarised): 98 s on 16 vCPUs (Intel Xeon).", "Together these used 51 vCPU-minutes."]}}